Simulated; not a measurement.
{"formula": "LiMgMoCl6", "space_group": "P-31c", "property": "relaxed structure and formation energy", "method": {"name": "r²SCAN+U (U = 2.7 eV on Mo)", "program": "dft", "known_error": "On oxides and halides with a U in our tests, it missed measured formation enthalpies by 0.03 eV per atom and volumes by 1% on average. Its competing phases and elements may have used any of our builds. Put on one zero, their energies agreed within 0.13 meV per atom in nine of ten, but about one magnetic run in fifty ended in another state."}, "notes": ["A learned potential took the relaxation's first steps, and DFT finished it. No distortion of lower symmetry was looked for, except any that an order of spins or orbitals brings, so the crystal may be unstable against one.", "The hull is built from a list of measured and predicted phases of these elements, in the same method. Most of those were relaxed by a learned potential and then loosely by DFT, which in a few left the potential's cell as it was.", "The energies of the metals with a U, and of O₂, F₂ and Cl₂, each have a shift that is fitted to measured formation enthalpies.", "The formation energy is relative to bcc Li, hcp Mg, Mo's fitted energy and Cl₂'s fitted energy.", "Our list of phases has no other structure of this formula, so none was compared.", "Its gap is called direct or indirect in the zone of the magnetic cell, which is twice as large as the crystal's primitive cell and folds its bands.", "The gap in r²SCAN+U may be too narrow, but a U on Mo or W can also open a gap in a crystal that is really a metal.", "r²SCAN+U can choose the wrong magnetic order, or give one to a crystal that really has none."], "values": {"formation_energy_eV_per_atom": -1.741, "energy_above_hull_meV_per_atom": 12, "band_gap_eV": 3.76, "gap_is_direct": true, "least_direct_gap_eV": 3.76, "density_g_per_cm3": 2.83, "volume_Å3_per_atom": 22.17, "magnetic_order": "antiferromagnetic", "kind_of_order_is_decided_in_this_method": true, "net_moment_μB_per_formula_unit": 0.0, "dimensions_of_bonding": 3, "is_polar": false, "nearest_neighbours_Å": {"Mo–Cl": 2.48, "Mg–Cl": 2.5, "Li–Cl": 2.65}, "neighbours": {"Li": "6 Cl at 2.65 Å [LiCl₆ octahedron]", "Mg": "6 Cl at 2.50 Å [MgCl₆ octahedron, angles 86 to 92°]", "Mo": "6 Cl at 2.48 Å [MoCl₆ octahedron]", "Cl": "1 Mo at 2.48 Å, 1 Mg at 2.50 Å and 1 Li at 2.65 Å"}, "shortest_distances_of_other_pairs_Å": {"Mg–Mo": 3.64}, "lowest_mixture_of_other_formulas": [{"formula": "MoCl3", "space_group": "C2/m", "share_of_atoms": 0.444, "formation_energy_eV_per_atom": -1.299, "structure_is_from": "the Materials Project"}, {"formula": "Li2MgCl4", "space_group": "Imma", "share_of_atoms": 0.389, "formation_energy_eV_per_atom": -2.102, "structure_is_from": "the Materials Project"}, {"formula": "MgCl2", "space_group": "R-3m", "share_of_atoms": 0.167, "formation_energy_eV_per_atom": -2.148, "structure_is_from": "the Materials Project"}], "energy_above_that_mixture_meV_per_atom": 12}, "structure": {"cell": {"a": 6.296, "c": 11.623}, "sites": [["Li", "2b", 0, 0, 0], ["Mg", "2c", "1/3", "2/3", 0.25], ["Mo", "2d", "2/3", "1/3", 0.25], ["Cl", "12i", 0.0025, 0.3479, 0.6298]], "relaxed_in": "r²SCAN+U (U = 2.7 eV on Mo)", "before_relaxation": {"source": "a calculated one from the Alexandria database", "space_group": "P-31c", "cell": {"a": 6.327, "c": 11.785}, "sites": [["Li", "2b", 0, 0, 0], ["Mg", "2c", "1/3", "2/3", 0.25], ["Mo", "2d", "2/3", "1/3", 0.25], ["Cl", "12i", 0.0062, 0.3521, 0.6313]]}}, "notes_on_the_results": {"notes": ["The lowest orders that were compared lie within 1 meV per magnetic atom of each other, so in this method the crystal would order only below about 10 K, if at all, unless other pairs of spins couple more strongly.", "Through its 6 Cl, Li shares corners with 6 Mg and 6 Mo. Through its 6 Cl, Mg shares edges with 3 Mo, and corners with 6 Li. Through its 6 Cl, Mo shares edges with 3 Mg, and corners with 6 Li.", "Occupations of the d shells' natural orbitals, out of 1 for each spin, with U = 2.7 eV on Mo: Mo, majority 0.99 × 3, 0.35 × 2 and minority 0.28 × 2, 0.09 × 3."]}, "run_times": {"relaxation_and_ground_state": ["The learned potential PET-MAD, first guess at the structure, which DFT may not use (18 atoms): 13 s on 4 vCPUs (AMD EPYC).", "r²SCAN+U single point, 3 runs (18 atoms, 32 k-points, spin-polarised): from 25 s (light settings) to 27 s on 4 vCPUs (Intel Xeon), summing to 78 s.", "r²SCAN+U single point, 6 runs (spin-polarised): from 10 s (36 atoms, 16 k-points, light settings) to 1.8 min (36 atoms, 72 k-points) on 16 vCPUs, summing to 3.3 min.", "r²SCAN+U relaxation (18 atoms, 32 k-points, spin-polarised, 6 steps): 13 s on 16 vCPUs (Intel Xeon).", "r²SCAN+U single point (18 atoms, 32 k-points, light settings): 18 s on 4 vCPUs (Intel Xeon).", "r²SCAN+U single point with band energies, 2 runs (36 atoms, 72 k-points, spin-polarised): 2.1 min (bands at 45 k-points) and 2.4 min (bands at 60 k-points) on 16 vCPUs (Intel Xeon).", "Together these used 2.2 vCPU-hours."]}}